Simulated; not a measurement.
{"formula": "Sr2IrO3", "space_group": "Immm", "property": "optical response and colour of a metal", "method": {"name": "r²SCAN", "program": "dft", "known_error": "In our tests on 21 metals, its reflectance near 633 nm missed the measured one by 4 percentage points in the median, but by 19 to 28 in copper, TiN and AuAl₂, and in an earlier test by 38 in VN."}, "notes": ["The spectrum is that of independent particles, without local fields or spin–orbit coupling. The free electrons' damping isn't calculated, but taken as 0.1 eV. The transitions between bands are smeared by 0.1 eV, and their lifetimes, which would smooth peaks and dips, are left out.", "A reflectance is a flat surface's at normal incidence, and the colour is that of its mirror reflection in daylight. They and ε are means over polarisations. The film is free-standing and has that mean ε, and the sunlight is AM1.5G. The sphere is far smaller than the wavelength, and a value for a range is a mean over photon energy. The dip is the lowest clear local minimum from 390 to 750 nm, and its place is only rough.", "The lowest plasmon is taken as the first energy at which ε₁ rises through zero with an ε₂ under 2, or under 5 if that zero is sharp. The strongest peak of energy loss can lie far higher."], "caution": "Some of these results are doubtful; see the notes after them.", "structure": {"cell": {"a": 3.667, "b": 3.825, "c": 12.954}, "sites": [["Sr", "4i", 0, 0, 0.3514], ["Ir", "2a", 0, 0, 0], ["O", "2d", 0.5, 0, 0.5], ["O", "4i", 0, 0, 0.1614]], "relaxed_in": "r²SCAN", "starting_structure": "a calculated one from the Alexandria database"}, "values": {"unscreened_plasma_energy_of_free_electrons_eV": 3.36, "least_unscreened_plasma_energy_over_polarisations_eV": 0.11, "polarisation_of_plasmon_and_onset": "along b", "lowest_plasmon_eV": 2.74, "interband_onset_eV": 5.36, "width_of_clear_window_above_plasmon_eV": 2.62, "reflectance_percent": {"450 nm": 21, "550 nm": 42, "633 nm": 45, "650 nm": 45}, "permittivity_at_633_nm": {"ε1": 3.0, "ε2": 2.4}, "dip_in_reflectance": {"wavelength_nm": 420, "reflectance_percent": 16}, "interband_ε2": {"0.5 eV": 0.27, "0.75 eV": 0.89, "1 eV": 0.6, "1.25 eV": 0.46, "1.5 eV": 0.46, "2 eV": 2.2, "3 eV": 2.2, "5 eV": 1.6}, "colour_CIELAB": {"L*": 71, "a*": -6, "b*": 24, "C*": 25}, "sunlight_absorbed_by_an_opaque_piece_percent": 60, "daylight_through_a_10_nm_film_percent": 78, "width_of_hyperbolic_range_eV": 2.35, "absorption_of_a_small_sphere_in_water_um2_per_um3": {"400 to 700 nm": 26, "700 to 1350 nm": 2.0}, "mean_interband_ε2_from_800_to_2500_nm": 0.58}, "ground_state": {"method": "r²SCAN", "program": "dft", "energy_above_hull_meV_per_atom": 97, "magnetic_order": "none"}, "notes_on_the_results": {"notes": ["The free electrons' plasma energy is 3.36 eV (0.7 along a, 5.8 along b and 0.1 along c). The plasmon is given for light polarised along b, where the crystal conducts best. With the transitions between bands, the lowest plasmon lies at 2.74 eV, where that polarisation's ε₁ rises through zero and ε₂, with the free electrons' part, is 0.37. By axis, the lowest plasmons are: none under 8 eV (a zero at 0.26 eV is too damped) along a, 2.74 eV along b and none under 8 eV along c.", "Up to 8 eV, the mean ε₂ of the transitions between bands has local peaks of 0.89 at 0.8 eV, 3.7 at 3.6 eV and 6.8 at 7.7 eV. For light polarised along b, the ε₂ of the transitions between bands first reaches 1 at 5.36 eV. It stays under 1 from the plasmon up to 5.36 eV, which is a clear window of 2.62 eV.", "At 633 nm, by axis, ε is 7.9 + 6.4i along a, −4.6 + 0.76i along b and 5.7 + 0.07i along c. Depending on the polarisation, it reflects 30% along a, 88% along b and 17% along c, a contrast of 71 points.", "Between 0.5 and 5 eV, a small sphere of it in water absorbs with its most prominent peak at 2.09 eV, where its cross-section for each volume is 118 μm² per μm³ and ε is −3.5 + 0.65i for the polarisation that absorbs most. The sphere's plasmon needs ε₁ near −3.5 and a small ε₂.", "From 0.3 eV, the lowest energy that is looked at, to 2.65 eV the crystal is hyperbolic: ε₁ is negative for one polarisation and positive for another, and in both larger in size than ε₂. The loss matters least at 1.30 eV, where ε is 8.0 + 0.09i along a, −16 + 2.1i along b and 5.7 + 0.76i along c. Its upper end is set by the negative ε₁, and just beyond it ε is −0.35 + 0.38i along b. The next widest such range is from 7.79 to 7.99 eV.", "Its free electrons move almost only along one direction. Such a metal often opens a gap by a Peierls distortion, which needs a larger cell or less symmetry than the relaxation allows.", "The remaining notes are on the crystal's structure and ground state.", "Spin–orbit coupling takes the ground state's density of states at the Fermi level from 0.25 to 0.31 per eV per atom."]}, "run_times": {"this_property": ["r²SCAN single point with independent-particle optics (6 atoms, 720 k-points, 44 empty bands): 17 min on 4 vCPUs (Intel Xeon 6975P-C)."]}}